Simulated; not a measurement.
{"step": "SiH3N(CH3)2* → SiH2N(CH3)2* + H*", "covered_by": "F*, 18 in the cell, or 14.5 a nm²", "face": "tetragonal MoSi₂(112)", "about": "Part of a network of reactions for the thermal atomic layer deposition of MoSi2 on itself. The slab was cut from the crystal at rev-vdW-DF2's lattice (a = 3.215, c = 7.867 Å), and is 8.3 Å thick, with its lowest 57% of atoms held and Si outermost. In rev-vdW-DF2 it had the lowest surface energy of 19 endings of 9 low-index faces that aren't polar, each in its smallest cell, at chemical potentials midway between those of the film's equilibria with its two neighbouring solids. In rev-vdW-DF2's tests of this slab with Cl, CO and an adatom, a finer k-mesh than the energies' moved an energy of adsorption by up to 0.02 eV (1.8%), a wider cell (where the site was the same) by 0.03 eV (2.3%), and more held layers by 0.09 eV (7.4%), where the percentages are of those energies' mean size. Its outer atoms shift off their symmetric places, in patterns that lie within 0.02 eV a cell of one another. The film is taken to be this form of the crystal, though it may grow in another, or be amorphous.", "method": "Plane-wave PAW DFT in our DFT code. rev-vdW-DF2 made the structures and vibrations, from starts that learned potentials proposed, and r²SCAN+rVV10, optB88-vdW and RPBE are single points on those structures. optB88-vdW is close kin to rev-vdW-DF2, so their agreement shows little. RPBE has no dispersion, so it binds large fragments too weakly, to the slab and to each other. A star marks what is adsorbed. Energies are electronic, with no zero-point energy unless they say so. PET-MAD ran with D3 dispersion. The slab is Mo24Si60, with its lowest 48 atoms held, in a cell of 1.24 nm² by 27.5 Å, with a dipole correction. Its k-mesh is 2×2 shifted for structures and 3×3 for energies, which are extrapolated from a Gaussian smearing of 0.2 eV. Each energy had a search for lower electronic states. rev-vdW-DF2's also tested for a magnet, and the other methods have spin only where it found one. In a bond or a structure the slab's atoms are marked (s) and the layer's (l), and z is from the slab's highest atom under the layer alone. Atoms count as bonded within 1.22 times the sum of their covalent radii plus 0.1 Å, and hollows of different stacking aren't told apart. Wavenumbers are with the slab held still, so by the reduced mass the stretch of a bond to one of its atoms is too low, by up to about half where that atom is much the lighter. The layer is held still too, so the stretch of a heavy atom's bond to one of its light atoms can be several times too low. The layer's copies are spectators, and whatever the equation names is added to them. Every structure has that same count, which stay whole on the slab but are arranged anew, and its energy is taken against the layer alone, as its own search arranged it, which needn't be the lowest way. What is added can squeeze the spectators into the rest of a small cell, which can cost more than on a wide face at this coverage. Only a metal atom that is added, bare or in a complex, may bond to spectators, and not if one of its ligands is their like. Any other bond to one counts as another species, and so as another step. Whether such a layer would form, or last at a process's temperature, isn't tested here. Each reactant and product is at its lowest found, in a cell of its own with the whole layer. But SiH3N(CH3)2* was sought by landing the free molecule, so a lower form may lie behind a barrier. A path may pass through such a form, and the values still count from the given one.", "the_layer_alone_in_rev-vdW-DF2": {"copies_by_their_bonds": {"F to 1 Si": 13, "F to 1 Mo and 1 Si": 3, "F to 2 Si": 2}, "it_rebuilds_the_face": "It moves atoms of the slab by up to about 1.5 Å."}, "search": "The learned potential PET-MAD began 18 scans and 40 guesses with the bonds half made, tried tops in 64 further arrangements of the spectators, and refined the lowest. DFT tried 1 of its lowest paths, and a lower one may exist. Moves between sites, of the spectators too, are taken to be faster than the step.", "known_errors": ["Against 15 barriers of small molecules on Ru, Rh, Ir and NiAl, derived from measurements (three are those of functionals that match molecular beams, one of them RPBE), the mean absolute error was 0.41 eV (46% of the mean size) in rev-vdW-DF2, 0.50 (55%) in r²SCAN+rVV10, 0.35 (39%) in optB88-vdW and 0.16 (18%) in RPBE. On average rev-vdW-DF2 put the 7 from the gas 0.56 eV (77%) too low, the 5 splittings on the surface 0.29 eV (31%) too low and the 3 recombinations 0.28 eV (22%) too high. In rev-vdW-DF2, 29 differences between them of over 0.2 eV (0.87 on average) were 58% off, and 86% had the right sign. So rev-vdW-DF2 missed our pass mark (0.2 eV and 25%, with differences under 50% off and 85% right in sign). RPBE met it. Trends between faces are barely tested. No measured case had a halogen, a precursor or a large ligand, or was on Mo or a silicide.", "That check is of clean faces. Among spectators only two values were checked, water's binding among O on Ru and CO's barrier to burning among O on Rh (with 0.44 of a layer, against the measured 0.5), and the mean absolute error was 0.18 eV (20% of the mean size) in rev-vdW-DF2, 0.33 (37%) in r²SCAN+rVV10, 0.18 (21%) in optB88-vdW and 0.27 (30%) in RPBE. These are too few for a pass.", "A lower arrangement may exist. A fragment that is no step's reactant has seldom had such a start.", "Of 161 random states and tops on covered faces, a search twice as long from another seed found one lower by over 0.1 eV for 29 (18%), by 1.12 eV at most, and only a higher one for 25. It found one for 1 of the 2 that had none.", "In 14 random cases with no spin in the narrower cells, VASP's r²SCAN+rVV10 gave the saddles' heights over their two ends within 0.008 eV of this program's on average (1.0% of their mean size), and 0.04 eV at worst."], "outcome": "The top is a saddle that was converged on DFT's forces, with a negative curvature along its mode. DFT relaxations from its two sides gave the structures before and after it. Those could stop at 0.05 eV/Å, so either may be a shelf and no true minimum.", "top_above_the_reactants_eV": {"covered": {"r²SCAN+rVV10": 1.17, "optB88-vdW": 1.37, "RPBE": 1.55}, "clean": {"rev-vdW-DF2": 0.41, "r²SCAN+rVV10": 0.48, "optB88-vdW": 0.47, "RPBE": 0.45}}, "top_above_the_free_molecule_eV": {"covered": {"r²SCAN+rVV10": 0.37, "optB88-vdW": 0.43, "RPBE": 1.83, "signs": "agree"}, "clean": {"rev-vdW-DF2": -0.87, "r²SCAN+rVV10": -0.9, "optB88-vdW": -0.84, "RPBE": 0.22}}, "rise_of_the_top_from_the_clean_face_eV": {"r²SCAN+rVV10": 1.27, "optB88-vdW": 1.27, "RPBE": 1.61, "signs": "agree"}, "rates": {"about": "By transition-state theory, at kT/h over the highest in free energy of the top and the two sides, with no tunnelling, diffusion or count of equivalent paths. Where two fragments meet, a constant is per site, and is to be multiplied by both coverages. The adsorbate's atoms vibrate harmonically on a rigid slab, with imaginary modes and those under 50 cm⁻¹ raised to that, which understates the entropy of what is loosely bound. They leave out the layer's own vibrations and the entropy of its arrangements. The products apart have no energy here, so no rise to them is counted.", "°C": [200, 300, 400], "forward": {"rev-vdW-DF2_zero_point_change_to_the_top_eV": -0.07, "rev-vdW-DF2_prefactor_over_the_top_at_300_°C_per_s": "2.1e+13", "log10_rate_constant_per_s": {"rev-vdW-DF2": [0.0, 2.4, 4.1], "r²SCAN+rVV10": [1.5, 3.6, 5.1], "optB88-vdW": [-0.6, 1.9, 3.7], "RPBE": [-2.5, 0.3, 2.3], "range": [4.0, 3.3, 2.8], "range_without_RPBE": [2.1, 1.7, 1.4]}}, "from_the_gas": {"about": "Of an ideal gas that is trapped at every collision, and then either leaves or takes this step, on 15 sites a nm². It assumes a free way to where the path begins, which may be a ready hole in the layer, so the real chance may be orders of magnitude lower.", "collisions_per_site_and_s_at_10_Pa": [9300.0, 8500.0, 7800.0], "log10_chance_per_collision_if_the_way_in_is_free": {"rev-vdW-DF2": [-10.6, -9.4, -8.5], "r²SCAN+rVV10": [-8.6, -7.8, -7.2], "optB88-vdW": [-9.3, -8.3, -7.6], "RPBE": [-24.2, -20.6, -18.1], "range": [15.6, 12.8, 10.9], "range_without_RPBE": [2.0, 1.6, 1.3]}}}, "in_rev-vdW-DF2": {"apart": {"SiH3N(CH3)2*": "H to 1 Si", "H*": "H to 1 Mo and 1 Si"}, "along_the_path": {"before": {"eV_against_the_top_on_the_structures_mesh": -0.58, "parting_Si10–H11_Å": 1.65, "bonded": "H to 1 Si"}, "top": {"eV_against_the_top_on_the_structures_mesh": 0.0, "parting_Si10–H11_Å": 2.0, "bonded": "Si to 1 Si; H to 1 Si"}, "after": {"eV_against_the_top_on_the_structures_mesh": -0.53, "parting_Si10–H11_Å": 2.99, "bonded": "Si to 1 Si; H to 2 Si"}}, "at_the_top": {"bonds_to_the_slab_Å": {"Si10–Si(s)": [2.62], "H11–Si(s)": [1.61]}, "own_bonds_Å": {"C1–N5": 1.46, "N5–C6": 1.46, "N5–Si10": 1.7, "Si10–H12": 1.48, "Si10–H13": 1.48}, "bader_charge_e": 0.04, "bader_charges_e": {"C1": 0.33, "N5": -1.45, "C6": 0.34, "Si10": 2.43}, "work_function_eV": {"the_layer_alone": 6.87, "with_it": 5.5}, "wavenumbers_cm-1": "689i 44 52 74 101 134 168 208 216 281 309 363 470 665 710 718 738 851 989 1049 1078 1128 1160 1278 1400 1423 1425 1435 1451 1474 1566 2190 2231 2912 2925 2965 2984 3010 3033", "to_the_nearest_spectators_Å": ["H7–F(l) 2.40", "H12–F(l) 2.45", "H13–F(l) 2.78"], "structure_Å": "C1 0.00 0.00 2.95; H2 -0.98 -0.08 2.46; H3 -0.11 -0.37 3.99; H4 0.71 -0.65 2.42; N5 0.47 1.39 2.97; C6 1.75 1.58 3.64; H7 2.55 0.99 3.16; H8 1.66 1.27 4.69; H9 2.04 2.64 3.61; Si10 -0.29 2.58 2.03; H11 0.63 1.87 0.41; H12 -1.74 2.29 1.97; H13 0.17 3.94 2.42; Si(s) -0.13 2.92 -0.56; F(l) 2.71 0.02 0.98; F(l) -3.72 2.91 0.67; F(l) 2.18 5.65 1.54"}}, "notes": ["In RPBE the reactant lies above the free molecule at this structure, so barriers and rates from that state mean little there."], "notes_on_the_results": {"doubts": ["SiH3N(CH3)2*, with the layer, moves an atom of the slab by about 1.48 Å, so it doesn't simply lie on the face as that was cut.", "H*, with the layer, moves an atom of the slab by about 1.55 Å, so it doesn't simply lie on the face as that was cut.", "The top, with the layer, moves an atom of the slab by about 1.5 Å, so it doesn't simply lie on the face as that was cut."]}, "run_times": ["a search for a fragment's layers with the learned potential PET-MAD (113 atoms): 2,383 s on 16 vCPUs (AMD EPYC).", "anneals by molecular dynamics, and relaxations with a learned potential, and not DFT (102 atoms): 85 s on one shared H100.", "relaxations with a learned potential, and not DFT (102 atoms): 3 s on one shared H100.", "rev-vdW-DF2 relaxation of a slab in our DFT code, 5 runs (102 atoms): 80 to 124 s each on 16 vCPUs (AMD EPYC, Intel Xeon).", "rev-vdW-DF2 single point on a slab in our DFT code, with a search for lower electronic states, 4 runs (102 to 115 atoms): 32 to 345 s each on 16 vCPUs (AMD EPYC, Intel Xeon).", "a search for a fragment's poses with the learned potential PET-MAD (97 atoms): 1,043 s on 16 vCPUs (AMD EPYC).", "a search for a step's saddles with the learned potential PET-MAD, 2 runs (97 to 115 atoms): 1,905 to 2,159 s each on 16 vCPUs (AMD EPYC).", "a search for a fragment's poses among spectators with the learned potential PET-MAD (115 atoms): 1,693 s on 16 vCPUs (Intel Xeon).", "rev-vdW-DF2 search for a saddle and its ends in our DFT code, with the learned potential PET-MAD choosing the steps (115 atoms): 424 s on 16 vCPUs (AMD EPYC).", "r²SCAN+rVV10 single point on a slab in our DFT code, with a search for lower electronic states, 2 runs (102 to 115 atoms): 137 to 329 s each on 16 vCPUs (AMD EPYC, Intel Xeon).", "optB88-vdW single point on a slab in our DFT code, with a search for lower electronic states, 2 runs (102 to 115 atoms): 47 to 64 s each on 16 vCPUs (AMD EPYC, Intel Xeon).", "RPBE single point on a slab in our DFT code, with a search for lower electronic states, 2 runs (102 to 115 atoms): 32 to 41 s each on 16 vCPUs (AMD EPYC).", "rev-vdW-DF2 force constants of an adsorbate by finite differences in our DFT code, 3 runs (115 atoms): 354 to 675 s each on 16 vCPUs (AMD EPYC)."]}